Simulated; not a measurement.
{"property": "adsorption energy", "adsorbate": "acetone", "adsorbate_name": "acetone", "adsorbate_formula": "C3H6O", "surface": "bare CoSi₂(111), ending in a Si–Co–Si trilayer", "series": ["Adsorption of acetone on bare silicides and aluminides, changing the compound"], "definition": "The energy of the slab with one adsorbate, less those of the relaxed clean slab and the free adsorbate, so that a negative one means binding. It has no zero-point, thermal or spin–orbit term.", "method": "Plane-wave PAW DFT, with a dipole correction and Gaussian smearing of 0.2 eV, extrapolated to none. r²SCAN+rVV10 relaxed the slabs at a cutoff of 570 eV with a shifted 3×3 mesh. rev-vdW-DF2 and vdW-DF2 each relaxed the lowest structure and its references again, with no search of its own (so a looser form may be lower in it) and with the slab scaled to its own lattice, at 510 eV (570 for vdW-DF2). The free adsorbate is in a box, at Γ with 0.01 eV of smearing, relaxed from a conformer that the learned potential OrbMol chose. The DFT code's cutoffs are the middle of a smooth edge, and its single points have its search for lower electronic states. The slab's runs have no spin.", "slab": "The slab was cut from the bulk crystal, with 3 Si–Co–Si trilayers. The lowest is held at the bulk's places. Its cell has 54 Si and 27 Co, and one adsorbate on one side, which is 0.91 per nm².", "search": "The learned potential PET-MAD with D3 and another learned potential proposed poses from 240 starts and 48 further moves. DFT took a few steps in 10 trials, and went on to relax 4. The search was for the whole molecule, and didn't look for its reactions, whose products may lie much lower. Starts were put in contact, so a barrier may lie between the gas and a structure here.", "known_errors": "This sort of face wasn't checked against measurements. On others r²SCAN+rVV10 mostly bound small adsorbates too strongly, with mean errors of 23% for atoms, radicals and CO on bare metals, 31% for other molecules there and 41% on bare conducting compounds. Against the RPA on its own structures, on Cu, Ru, Mo and TiN, r²SCAN+rVV10 bound molecules more strongly by 0.42 eV on average (44%, in 38 cases), and atoms and radicals by 0.45 eV (12%, in 17). rev-vdW-DF2 did so by 21% and 13%. In 70 random cases, two searches that were at least as thorough as this one differed by over 0.05 eV in five (by up to 1.2 eV, or about 50%), and in a sixth only one of them found a minimum with the molecule whole. So a lower structure is missed in a few per cent or more. In 25 cases, 1.3 to 2 times the area moved the energy by 0.02 eV on average (1%), and 0.19 at most. On ten metallic faces two more held layers moved CO's and O's energies by 0.06 eV on average (2%), and by 0.13 at most.", "adsorption_energy_eV": {"r²SCAN+rVV10": -1.25, "rev-vdW-DF2": -0.94, "vdW-DF2": -0.77}, "agreement": "The 3 functionals agree on the sign. They span 0.48 eV, or 38% of r²SCAN+rVV10's value.", "in_r²SCAN+rVV10": {"geometry": {"about": "A bond here is a distance within 0.4 Å of the sum of two covalent radii, or 0.3 Å with H.", "binding": "Its O is bonded to 1 Si of the surface; 1 of its C is bonded to 1 Si of the surface. Within the slab 1 Co–Si bond opened.", "bonds_to_the_surface": {"adsorbate O (which had bonds to 1 C) to surface Si": {"ang": [1.67], "bond_index_ICOBI": [0.73]}, "adsorbate C (which had bonds to 2 C and 1 O) to surface Si": {"ang": [1.95], "bond_index_ICOBI": [0.76]}}, "height_of_its_lowest_O_over_the_outermost_Si_ang": 1.82, "its_most_changed_bonds_free_and_adsorbed_ang": {"C–O": [[1.21, 1.463]]}, "angles_free_and_adsorbed_deg": {"at its bonded C": [[116.2, 121.9, 121.9], [108.2, 108.3, 112.1]]}, "largest_move_in_the_slab_but_for_H_ang": {"Si": 2.02}, "shortest_distance_to_its_periodic_images_ang": 6.95}, "parts_of_the_energy_eV": {"straining_the_slab": 1.22, "straining_the_adsorbate": 2.75, "joining_the_two_in_those_shapes": -5.22}, "rVV10's_term_within_the_whole_eV": -0.27, "bader_charges_e": {"net_on_the_adsorbate's_atoms": -1.4, "at_its_closest_bonds_before_and_after": {"adsorbate O (which had bonds to 1 C)": [-1.19, -1.34], "adsorbate C (which had bonds to 2 C and 1 O)": [1.08, -0.15], "surface Si": [0.41, 1.17]}}, "dipole_of_the_free_adsorbate_debye": 3.07, "work_function_clean_and_covered_eV": [5.33, 4.83], "other_relaxed_structures": [{"binding": "Its O is bonded to 1 Co and 1 Si of the surface; 1 of its C is bonded to 1 Si of the surface.", "closest_bonds": ["adsorbate O (which had bonds to 1 C) to surface Si, 1.75 Å", "adsorbate O (which had bonds to 1 C) to surface Co, 2.02 Å"], "energy_from_the_same_zero_eV": -1.17}, {"binding": "Its O is bonded to 1 Si of the surface; 1 of its C is bonded to 1 Si of the surface. Within the slab 1 Co–Si bond opened.", "closest_bonds": ["adsorbate O (which had bonds to 1 C) to surface Si, 1.66 Å", "adsorbate C (which had bonds to 2 C and 1 O) to surface Si, 1.99 Å"], "energy_from_the_same_zero_eV": -1.16}, {"binding": "Its O is bonded to 1 Si of the surface.", "closest_bonds": ["adsorbate O (which had bonds to 1 C) to surface Si, 1.79 Å"], "energy_from_the_same_zero_eV": -0.95}], "structure": {"about": "In Å, from the slab's nearest atom, with z along the outward normal.", "cell_ang": [[11.259, 0.0, 0.0], [-5.629, 9.75, 0.0], [0.0, 0.0, 29.0]], "adsorbate": ["C 2.08 0.25 2.98", "C 1.27 -0.74 2.16", "C 0.83 -1.93 2.98", "O 0.08 -0.05 1.67", "H 1.49 0.58 3.83", "H 3.00 -0.22 3.36", "H 2.36 1.12 2.39", "H 1.69 -2.48 3.36", "H 0.21 -2.61 2.39", "H 0.24 -1.58 3.83"], "nearest_atoms_of_the_slab": ["Si 0.00 0.00 0.00", "Si 2.09 -1.21 0.45", "Si -1.54 -3.29 -0.19", "Si 2.08 2.97 -0.19", "Si 2.06 -3.50 -0.17", "Si 4.07 -0.03 -0.17", "Co 0.37 -2.16 -0.90", "Co 2.06 0.76 -0.90", "Co -1.73 1.00 -0.94", "Si -1.66 -1.21 -1.57", "Si 0.22 2.04 -1.57", "Co 2.08 -1.20 -3.74"]}}, "as_the_other_functionals_relaxed_it": {"rev-vdW-DF2": {"lattice_longer_by_percent": 0.8, "bond_from_its_O_to_Si_ang": 1.69}, "vdW-DF2": {"lattice_longer_by_percent": 3.1, "bond_from_its_O_to_Si_ang": 1.7}}, "orbital_levels_from_the_vacuum_eV": {"about": "An empty level within 1.2 eV of the vacuum is left out.", "r²SCAN+rVV10": {"free_adsorbate": {"highest_filled": -5.9, "lowest_empty": -1.28}}}, "runs_below": "They are those on the slab with its adsorbate, and any that ran out of memory. The references' had like inputs, and are left out with their warnings. The first steps were stopped after six on purpose, which the DFT code can call a failure.", "run_times": ["relaxations with a learned potential, and not DFT (91 atoms): 43 s on one shared H100.", "search for poses with the learned potential PET-MAD-S 1.6.0 and D3 (91 atoms): 848 s on 16 vCPUs (Intel Xeon).", "r²SCAN+rVV10 first steps from several poses in the DFT code, 3 runs (91 atoms): 642 to 1,297 s each on 8 vCPUs (AMD EPYC).", "r²SCAN+rVV10 relaxation, 4 runs (91 atoms): 304 to 1,867 s each on 8 vCPUs (AMD EPYC, Intel Xeon).", "r²SCAN+rVV10 single point, 5 runs (91 atoms): 243 to 1,764 s each on 8 vCPUs (AMD EPYC, Intel Xeon).", "rev-vdW-DF2 relaxation (91 atoms): 390 s on 8 vCPUs (AMD EPYC).", "rev-vdW-DF2 single point (91 atoms): 94 s on 8 vCPUs (AMD EPYC).", "vdW-DF2 relaxation (91 atoms): 407 s on 8 vCPUs (AMD EPYC).", "vdW-DF2 single point (91 atoms): 88 s on 8 vCPUs (AMD EPYC)."]}